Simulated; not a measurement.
{"formula": "W2C", "space_group": "P-31m", "property": "lattice thermal conductivity", "of": {"temperature_K": 300}, "method": {"name": "the phonons' Boltzmann equation with three-phonon, four-phonon and isotope scattering but none by electrons, and wave-like tunnelling between branches, on forces from r²SCAN", "program": "The DFT code, phono3py 4.13 and FourPhonon 1.3, with our own scripts for the force constants", "known_error": "In our test on six metals, against the lattice's part in published calculations that have the electrons' scattering, three came within 15% and three were about 2 to 4 times too high, and four carbides and nitrides that we checked for their high values were 4 to 9 times too high."}, "notes": ["The conductivity is a mean over directions, for the perfect lattice as it is at 0 K, whether or not that survives to this temperature.", "The force constants were fitted to the forces in 100 randomly displaced supercells, without the long-range forces of Born charges, which need a gap.", "In r²SCAN the crystal has no gap, or one of under 0.1 eV. Heat that electrons carry, which is most of a good metal's, is left out, and so is their scattering of phonons. In our test, InAs, InSb and black phosphorus, whose calculated gaps are under 0.1 eV, came within 13% of their measured conductivities. Cu, TiC and θ-TaN came within 15% of the lattice's part in published calculations that have that scattering, but W was 4 times as high. Al was about 2 to 3.5 times as high as published even without it. TiN, HfN, TaC and NbC, which were checked for their high values, were 4 to 9 times as high as published lattice parts.", "The strongest bonds set the cubic forces' share, which says little of a loosely held atom.", "The carriers' medians are weighted by the heat that each mode carries, and that of the free path needn't be the product of the other two. These medians follow whichever modes still carry the heat, so more scattering can raise them.", "Branches are counted from the lowest at each wavevector.", "The phonons' mesh has 1,331 wavevectors, and a listed mode's share of the heat is that of all its equivalent wavevectors together. The modes nearest Γ also stand for the longer waves that the mesh misses, so their shares, and those of the lowest frequencies, depend on the mesh.", "Tunnelling between branches is in the conductivity, and is left out of the shares of the heat and of the medians. Tunnelling isn't calculated again for any figure in grains, with one isotope or without four-phonon scattering.", "The grains' walls are taken to scatter every phonon.", "The heat capacity and the diffusivity too are the vibrations' alone.", "The supercells' electrons are smeared by 0.2 eV, which weakens any anomaly that comes from the Fermi surface.", "Wavevectors q are in the reciprocal axes of the conventional cell.", "The values leave out spin–orbit coupling."], "caution": "Some of these results are doubtful; see the notes after them.", "values": {"conductivity_W_per_m_K": 13, "conductivity_by_axis_W_per_m_K": {"a": 14, "b": 14, "c": 12}, "isotopically_pure_conductivity_W_per_m_K": 14, "conductivity_in_100_nm_grains_W_per_m_K": 8.4, "lattice_thermal_diffusivity_mm2_per_s": 5.0, "isochoric_heat_capacity_MJ_per_m3_K": 2.63, "heat_carriers": {"median_free_path_nm": 40, "median_speed_km_per_s": 2.0, "median_lifetime_ps": 27, "percent_of_heat_capacity_that_carries_half_the_heat": 3.2}, "frequency_below_which_heat_is_carried_cm-1": {"50%": 84, "90%": 155}, "percent_of_heat_by_frequency_cm-1": {"0 to 40": 14, "40 to 60": 13, "60 to 80": 19, "80 to 100": 15, "100 to 120": 10, "120 to 140": 12, "140 to 160": 9, "160 to 180": 3, "over 180": 5}, "percent_of_heat_by_branch": {"1": 18, "2": 18, "3": 22, "4": 3, "5": 4, "6": 4, "7 to 27": 31}, "modes_that_carry_the_most_heat": [{"branch": 3, "at": "q = (1/11, 0, 1/11)", "equivalent_wavevectors": 12, "frequency_cm-1": 54, "speed_km_per_s": 5.4, "lifetime_ps": 40, "percent_of_heat": 4.7}, {"branch": 3, "at": "q = (1/11, 0, 0)", "equivalent_wavevectors": 6, "frequency_cm-1": 38, "speed_km_per_s": 5.5, "lifetime_ps": 41, "percent_of_heat": 2.9}, {"branch": 3, "at": "q = (1/11, 0, 2/11)", "equivalent_wavevectors": 12, "frequency_cm-1": 78, "speed_km_per_s": 4.3, "lifetime_ps": 40, "percent_of_heat": 2.3}, {"branch": 2, "at": "q = (1/11, 0, 0)", "equivalent_wavevectors": 6, "frequency_cm-1": 24, "speed_km_per_s": 3.5, "lifetime_ps": 79, "percent_of_heat": 2.1}, {"branch": 3, "at": "q = (0, 0, 1/11)", "equivalent_wavevectors": 2, "frequency_cm-1": 36, "speed_km_per_s": 5.5, "lifetime_ps": 84, "percent_of_heat": 2.0}, {"branch": 1, "at": "q = (1/11, 0, 1/11)", "equivalent_wavevectors": 12, "frequency_cm-1": 26, "speed_km_per_s": 2.8, "lifetime_ps": 59, "percent_of_heat": 1.8}, {"branch": 3, "at": "q = (2/11, 0, 1/11)", "equivalent_wavevectors": 12, "frequency_cm-1": 81, "speed_km_per_s": 4.4, "lifetime_ps": 27, "percent_of_heat": 1.6}, {"branch": 2, "at": "q = (1/11, 0, 1/11)", "equivalent_wavevectors": 12, "frequency_cm-1": 30, "speed_km_per_s": 3.2, "lifetime_ps": 35, "percent_of_heat": 1.4}], "heat_capacity_weighted_anharmonic_linewidth_percent_of_frequency": 0.3, "cubic_forces_at_classical_thermal_displacements_percent_of_harmonic": 13, "four_phonon_percent_of_heat_carrying_phonons_scattering": 8, "tunnelling_percent_of_conductivity": 1}, "measured": ["Measured on W2C (phase not stated): thermal conductivity 29 W/(m K) (298 K).", "Measured on W2C (phase not stated): thermal conductivity 29.3 W/(m K).", "Measured on W2C (hexagonal): thermal conductivity 29.31 W/(m K).", "Measured on W2C (phase not stated): thermal conductivity 29.33 W/(m K) (298 K)."], "structure": {"cell": {"a": 5.226, "c": 4.744}, "sites": [["W", "6k", 0.3321, 0, 0.2476], ["C", "1a", 0, 0, 0], ["C", "2d", "1/3", "2/3", 0.5]], "relaxed_in": "r²SCAN", "starting_structure": "a calculated one from the Open Quantum Materials Database"}, "ground_state": {"method": "r²SCAN", "program": "dft", "energy_above_hull_meV_per_atom": 127, "magnetic_order": "none"}, "notes_on_the_results": {"notes": ["Its phonons live so long that scattering by electrons, which is left out, may well dominate. So the conductivity may be several times too high, and fall too fast with temperature.", "The conductivity would be 9% higher without four-phonon scattering, and unchanged in the relaxation-time approximation.", "Our own correction for the longest sound waves, which phono3py's mesh samples poorly, gives 8% of the conductivity.", "A separate calculation of its harmonic spectrum, by frozen waves, found no imaginary mode at its own wavevectors.", "The remaining notes are on the crystal's structure and ground state.", "Another structure of this formula, one from the Materials Project in space group Pbcn, lies 16 meV per atom below the crystal."]}, "run_times": {"this_property": ["Drawing of randomly displaced supercells: 1 s on 4 vCPUs (Intel Xeon).", "r²SCAN single point, 104 runs: from 13 s (27 atoms, 54 k-points) to 60 s (45 atoms, 80 k-points) on 16 vCPUs (AMD EPYC), summing to 45 min.", "phono3py and FourPhonon, phonon Boltzmann transport with three-phonon scattering and randomly sampled four-phonon processes, after a fit of force constants to given forces (9 atoms, 1,331 three-phonon q-points): 4.5 min on 16 vCPUs (AMD EPYC).", "Together these used 13 vCPU-hours."]}}